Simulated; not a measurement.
{"formula": "ScNpO4(OH)2", "space_group": "P-1", "property": "band gap", "method": {"name": "HSE06, without phonons or spin–orbit coupling, but for the values that name the coupling", "program": "dft", "known_error": "In our three tests on gaps that end in an empty f level, HSE06 without spin–orbit coupling lay 0 to 1.1 eV above the measured optical gap."}, "notes": ["The change that spin–orbit coupling makes to the gap is from HSE06 made self-consistent with it.", "Coordinates of k are in the reciprocal axes of the conventional cell."], "values": {"band_gap_eV": 2.99, "gap_type": "direct", "valence_top_at": "zone-boundary point k = (0.5, 0.5, 0)", "conduction_bottom_at": "zone-boundary point k = (0.5, 0.5, 0)", "least_direct_gap_eV": 2.99, "band_gap_with_spin_orbit_eV": 2.74, "least_direct_gap_with_spin_orbit_eV": 2.74}, "structure": {"cell": {"a": 5.049, "b": 5.215, "c": 5.631, "alpha": 62.97, "beta": 89.53, "gamma": 63.61}, "sites": [["Sc", "1a", 0, 0, 0], ["Np", "1f", 0.5, 0, 0.5], ["O", "2i", 0.0782, 0.5193, 0.24], ["O", "2i", 0.2683, 0.8579, 0.7415], ["O", "2i", 0.382, 0.8737, 0.269], ["H", "2i", 0.1021, 0.503, 0.7619]], "relaxed_in": "r²SCAN", "starting_structure": "a calculated one from the Alexandria database"}, "ground_state": {"method": "r²SCAN", "program": "dft", "energy_above_hull_meV_per_atom": 59, "band_gap_eV": 1.22, "band_gap_with_spin_orbit_eV": 1.11, "magnetic_order": "none"}, "notes_on_the_results": {"notes": ["The conduction bands are as low at the zone-boundary point k = (0.5, 0, 0), to within 0.01 eV."]}, "run_times": {"this_property": ["HSE06 single point with band energies, 2 runs (10 atoms): 14 s (36 k-points, bands at 1 k-point) and 65 s (150 k-points, bands at 7 k-points) on 16 vCPUs (AMD EPYC).", "HSE06+SOC single point with band energies (10 atoms, 36 k-points, bands at 1 k-point): 60 s on 16 vCPUs (AMD EPYC).", "Together these used 37 vCPU-minutes."]}}